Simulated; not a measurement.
{"series": "On MgF₂(110), a reagent hands one Br to one Mg atom, and leaves with one of the surface's halogen atoms", "what_changes": "the reagent", "about": "These values are gathered from the members' own records, and the series may have further members that aren't given here. A pair of members is compared in the methods that have both. The methods disagree on it if two put it in opposite orders, each by more than any stated margin, and it's otherwise too close to tell if one is within that margin. Signs are counted likewise. A percentage is null where the mean size is within the margin. Agreement between methods doesn't show that they're right.", "quantities": [{"quantity": "the largest rise on the whole way from the reactants to the products, any desorption included, in eV", "methods_and_checks": ["A model of a step in thermal atomic layer etching. Materials and reagents are varied systematically, so this pair needn't be a known or workable etch. A star marks what is bound to the surface. Each gas is the one written molecule, though some would condense or form dimers, as those of Al and Ga do strongly. Plane-wave PAW DFT on slabs in the DFT code, with no zero-point terms. A learned potential proposed the structures, r²SCAN+rVV10 converged them, and any other method is a single point on those. This sort missed our check against the temperatures at which chlorosilanes begin to exchange Cl for F on fluoride powders, which tests only an order. Over 14 cases, the path's highest point over the free reagent in r²SCAN+rVV10 put 16 of 22 like pairs (73%) in the measured order, where the mark was 75% and chance gives 50%. No other reagent or sort of surface was tested. Si(CH₃)₄, which doesn't react, lay above SiCl₄ on 5 of the 5 fluorides that have both values, where the mark was 5 of 6. No single step's measured barrier was found. RPBE has no dispersion term, so can put a state that dispersion binds, as it does a large adsorbed molecule, far too high. The methods' agreement is therefore also counted without it. A search with twice the effort and another seed led DFT to a highest saddle or a product over 0.1 eV lower in 8 of 28 repeated cases (by up to 1.19 eV), and to another sort of outcome in 3. On bare oxides alone, it found a lower one in 4 of 7. "], "members": [{"member": "HBr", "note": "F* + HBr → Br* + HF. H goes to a bridging F that isn't bonded to that Mg atom. Once the gas had left, the ligand moved to another atom. The path was followed only to where the leaving halogen is still bonded to the surface, so a saddle may follow, and the rise may be larger. No saddle was found on its path. Its own record lists a doubt.", "r²SCAN+rVV10": 1.25, "HSE06-D3(BJ)": 1.04, "rev-vdW-DF2": 1.2, "RPBE": 0.86, "ωB97M-V": 1.06}, {"member": "SiBr₄", "note": "F* + SiBr₄ → Br* + SiFBr₃. Si goes to a bridging F that isn't bonded to that Mg atom. Once the gas had left, the ligand moved to another atom. In r²SCAN+rVV10 it is the leaving molecule's desorption (with any later settling of the surface), after the exchange, from the most strongly bound state that a separate search found, into which no path was calculated. Along the path alone it's 0.68 eV.", "r²SCAN+rVV10": 1.01, "HSE06-D3(BJ)": 1.12, "rev-vdW-DF2": 0.83, "RPBE": 1.05, "ωB97M-V": 1.0}], "agreement": {"margin": 0.03, "all methods but RPBE": {"on_each_member's_sign": {"agree": 2, "disagree": 0}, "on_each_pair's_order": {"agree": 0, "disagree": 1}}, "all methods": {"on_each_member's_sign": {"agree": 2, "disagree": 0}, "on_each_pair's_order": {"agree": 0, "disagree": 1}}, "HSE06-D3(BJ) against r²SCAN+rVV10": {"on_each_member's_sign": {"agree": 2, "disagree": 0}, "on_each_pair's_order": {"agree": 0, "disagree": 1}, "mean_difference": -0.05, "mean_absolute_difference_as_percent_of_the_mean_size": 14.2, "mean_absolute_difference_in_changes_between_members_as_percent_of_their_mean_size": 133.3}, "rev-vdW-DF2 against r²SCAN+rVV10": {"on_each_member's_sign": {"agree": 2, "disagree": 0}, "on_each_pair's_order": {"agree": 1, "disagree": 0}, "mean_difference": -0.115, "mean_absolute_difference_as_percent_of_the_mean_size": 10.2, "mean_absolute_difference_in_changes_between_members_as_percent_of_their_mean_size": 54.2}, "ωB97M-V against r²SCAN+rVV10": {"on_each_member's_sign": {"agree": 2, "disagree": 0}, "on_each_pair's_order": {"agree": 1, "disagree": 0}, "mean_difference": -0.1, "mean_absolute_difference_as_percent_of_the_mean_size": 8.8, "mean_absolute_difference_in_changes_between_members_as_percent_of_their_mean_size": 75.0}, "RPBE against r²SCAN+rVV10": {"on_each_member's_sign": {"agree": 2, "disagree": 0}, "on_each_pair's_order": {"agree": 0, "disagree": 1}, "mean_difference": -0.175, "mean_absolute_difference_as_percent_of_the_mean_size": 19.0, "mean_absolute_difference_in_changes_between_members_as_percent_of_their_mean_size": 179.2}}}, {"quantity": "the adsorption energy, in eV", "methods_and_checks": ["A model of a step in thermal atomic layer etching. Materials and reagents are varied systematically, so this pair needn't be a known or workable etch. A star marks what is bound to the surface. Each gas is the one written molecule, though some would condense or form dimers, as those of Al and Ga do strongly. Plane-wave PAW DFT on slabs in the DFT code, with no zero-point terms. A learned potential proposed the structures, r²SCAN+rVV10 converged them, and any other method is a single point on those. This sort missed our check against the temperatures at which chlorosilanes begin to exchange Cl for F on fluoride powders, which tests only an order. Over 14 cases, the path's highest point over the free reagent in r²SCAN+rVV10 put 16 of 22 like pairs (73%) in the measured order, where the mark was 75% and chance gives 50%. No other reagent or sort of surface was tested. Si(CH₃)₄, which doesn't react, lay above SiCl₄ on 5 of the 5 fluorides that have both values, where the mark was 5 of 6. No single step's measured barrier was found. RPBE has no dispersion term, so can put a state that dispersion binds, as it does a large adsorbed molecule, far too high. The methods' agreement is therefore also counted without it. A search with twice the effort and another seed led DFT to a highest saddle or a product over 0.1 eV lower in 8 of 28 repeated cases (by up to 1.19 eV), and to another sort of outcome in 3. On bare oxides alone, it found a lower one in 4 of 7. "], "members": [{"member": "HBr", "note": "F* + HBr → Br* + HF. Once the gas had left, the ligand moved to another atom. Its own record lists a doubt.", "r²SCAN+rVV10": -0.86, "HSE06-D3(BJ)": -0.83, "rev-vdW-DF2": -0.72, "RPBE": -0.24, "ωB97M-V": -0.71}, {"member": "SiBr₄", "note": "F* + SiBr₄ → Br* + SiFBr₃. Once the gas had left, the ligand moved to another atom.", "r²SCAN+rVV10": -0.77, "HSE06-D3(BJ)": -0.92, "rev-vdW-DF2": -0.6, "RPBE": 0.25, "ωB97M-V": -0.76}], "agreement": {"margin": 0.03, "all methods but RPBE": {"on_each_member's_sign": {"agree": 2, "disagree": 0}, "on_each_pair's_order": {"agree": 0, "disagree": 1}}, "all methods": {"on_each_member's_sign": {"agree": 1, "disagree": 1}, "on_each_pair's_order": {"agree": 0, "disagree": 1}}, "HSE06-D3(BJ) against r²SCAN+rVV10": {"on_each_member's_sign": {"agree": 2, "disagree": 0}, "on_each_pair's_order": {"agree": 0, "disagree": 1}, "mean_difference": -0.06, "mean_absolute_difference_as_percent_of_the_mean_size": 11.0, "mean_absolute_difference_in_changes_between_members_as_percent_of_their_mean_size": 200.0}, "rev-vdW-DF2 against r²SCAN+rVV10": {"on_each_member's_sign": {"agree": 2, "disagree": 0}, "on_each_pair's_order": {"agree": 1, "disagree": 0}, "mean_difference": 0.155, "mean_absolute_difference_as_percent_of_the_mean_size": 19.0, "mean_absolute_difference_in_changes_between_members_as_percent_of_their_mean_size": 33.3}, "ωB97M-V against r²SCAN+rVV10": {"on_each_member's_sign": {"agree": 2, "disagree": 0}, "on_each_pair's_order": {"agree": 0, "disagree": 1}, "mean_difference": 0.08, "mean_absolute_difference_as_percent_of_the_mean_size": 9.8, "mean_absolute_difference_in_changes_between_members_as_percent_of_their_mean_size": 155.6}, "RPBE against r²SCAN+rVV10": {"on_each_member's_sign": {"agree": 1, "disagree": 1}, "on_each_pair's_order": {"agree": 1, "disagree": 0}, "mean_difference": 0.82, "mean_absolute_difference_as_percent_of_the_mean_size": 100.6, "mean_absolute_difference_in_changes_between_members_as_percent_of_their_mean_size": 444.4}}}, {"quantity": "the reaction energy, in eV", "methods_and_checks": ["A model of a step in thermal atomic layer etching. Materials and reagents are varied systematically, so this pair needn't be a known or workable etch. A star marks what is bound to the surface. Each gas is the one written molecule, though some would condense or form dimers, as those of Al and Ga do strongly. Plane-wave PAW DFT on slabs in the DFT code, with no zero-point terms. A learned potential proposed the structures, r²SCAN+rVV10 converged them, and any other method is a single point on those. This sort missed our check against the temperatures at which chlorosilanes begin to exchange Cl for F on fluoride powders, which tests only an order. Over 14 cases, the path's highest point over the free reagent in r²SCAN+rVV10 put 16 of 22 like pairs (73%) in the measured order, where the mark was 75% and chance gives 50%. No other reagent or sort of surface was tested. Si(CH₃)₄, which doesn't react, lay above SiCl₄ on 5 of the 5 fluorides that have both values, where the mark was 5 of 6. No single step's measured barrier was found. RPBE has no dispersion term, so can put a state that dispersion binds, as it does a large adsorbed molecule, far too high. The methods' agreement is therefore also counted without it. A search with twice the effort and another seed led DFT to a highest saddle or a product over 0.1 eV lower in 8 of 28 repeated cases (by up to 1.19 eV), and to another sort of outcome in 3. On bare oxides alone, it found a lower one in 4 of 7. "], "members": [{"member": "HBr", "note": "F* + HBr → Br* + HF. Once the gas had left, the ligand moved to another atom. A first search with the ligand held on the reacting atom put it 0.6 eV higher in r²SCAN+rVV10. Its own record lists a doubt.", "r²SCAN+rVV10": 0.39, "HSE06-D3(BJ)": 0.21, "rev-vdW-DF2": 0.48, "RPBE": 0.62, "ωB97M-V": 0.35}, {"member": "SiBr₄", "note": "F* + SiBr₄ → Br* + SiFBr₃. Once the gas had left, the ligand moved to another atom. A first search with the ligand held on the reacting atom put it 0.6 eV higher in r²SCAN+rVV10.", "r²SCAN+rVV10": -0.16, "HSE06-D3(BJ)": -0.19, "rev-vdW-DF2": 0.0, "RPBE": 0.16, "ωB97M-V": -0.18}], "agreement": {"margin": 0.03, "all methods but RPBE": {"on_each_member's_sign": {"agree": 1, "disagree": 0, "too_close_to_tell": 1}, "on_each_pair's_order": {"agree": 1, "disagree": 0}}, "all methods": {"on_each_member's_sign": {"agree": 1, "disagree": 1}, "on_each_pair's_order": {"agree": 1, "disagree": 0}}, "HSE06-D3(BJ) against r²SCAN+rVV10": {"on_each_member's_sign": {"agree": 2, "disagree": 0}, "on_each_pair's_order": {"agree": 1, "disagree": 0}, "mean_difference": -0.105, "mean_absolute_difference_as_percent_of_the_mean_size": 38.2, "mean_absolute_difference_in_changes_between_members_as_percent_of_their_mean_size": 27.3}, "rev-vdW-DF2 against r²SCAN+rVV10": {"on_each_member's_sign": {"agree": 1, "disagree": 0, "too_close_to_tell": 1}, "on_each_pair's_order": {"agree": 1, "disagree": 0}, "mean_difference": 0.125, "mean_absolute_difference_as_percent_of_the_mean_size": 45.5, "mean_absolute_difference_in_changes_between_members_as_percent_of_their_mean_size": 12.7}, "ωB97M-V against r²SCAN+rVV10": {"on_each_member's_sign": {"agree": 2, "disagree": 0}, "on_each_pair's_order": {"agree": 1, "disagree": 0}, "mean_difference": -0.03, "mean_absolute_difference_as_percent_of_the_mean_size": 10.9, "mean_absolute_difference_in_changes_between_members_as_percent_of_their_mean_size": 3.6}, "RPBE against r²SCAN+rVV10": {"on_each_member's_sign": {"agree": 1, "disagree": 1}, "on_each_pair's_order": {"agree": 1, "disagree": 0}, "mean_difference": 0.275, "mean_absolute_difference_as_percent_of_the_mean_size": 100.0, "mean_absolute_difference_in_changes_between_members_as_percent_of_their_mean_size": 16.4}}}]}